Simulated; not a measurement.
{"formula": "Ca2AgSn", "space_group": "P4/mmm", "property": "orbital make-up of the electronic states", "method": {"name": "r²SCAN, with Löwdin's projections of the states", "program": "our DFT code", "known_error": "In our tests on 61 crystals, our DFT code and VASP agreed within 0.05 eV on a centre and 1 point on a share nine times in ten, but another choice of orbitals often changes a share by 10 to 60% of itself, and typically moves a centre by 0.1 eV, or by 0.3 for an early metal's d and 0.7 for a metal's p."}, "notes": ["Our DFT code projects the states on free atoms' orbitals, made orthogonal by Löwdin's method, and our own script averages over energy, so counts and shares are approximate.", "A shell's centre is the mean energy of the middle 80% of its filled states, over all its element's atoms, and its marks are the means around their 10% and 90% points. Its count includes its share of the bonds, so a formally empty shell has one too.", "Energies are from the Fermi level, and states are counted down to −12 eV, or −17 for Sn 5s and Sn 5p. A shell may have gaps between its marks, so its centre is a mean and needn't be a level. Weight in a distant band can pull a mark far out, and the centre too.", "Densities of states are of both spins, and are converged to about 5%, except beside narrow peaks and in dips. Those at the Fermi level are averaged over about 0.1 eV, so beside a steep edge they take in its tail.", "The rest of the states lies in shells that aren't named, such as most elements' outer s, or in no orbital, as between the atoms. Most metals' empty p shells aren't projected on, so their neighbours' counts and shares take in part of that weight.", "The empty d shell of Ca is projected on for the shares, and not for the counts.", "The d shell of Ca is wide enough to take in part of the neighbours' states, so its weight at the Fermi level can be too high.", "These states are calculated without spin–orbit coupling, which would split Sn 5p."], "caution": "The crystal's structure or ground state is in some doubt; see the notes after the results.", "values": {"filled_shells": {"Ag 4d": {"electrons_per_atom": 9.9, "centre_eV": -4.66, "lower_mark_eV": -4.8, "upper_mark_eV": -4.4}, "Sn 5s": {"electrons_per_atom": 1.7, "centre_eV": -7.1, "lower_mark_eV": -8.1, "upper_mark_eV": -3.9}, "Sn 5p": {"electrons_per_atom": 3.9, "centre_eV": -1.7, "lower_mark_eV": -3.7, "upper_mark_eV": -0.5}}, "states_at_the_fermi_level_per_eV_per_atom": 0.39, "mean_states_per_eV_per_atom_in_ranges_from_the_fermi_level": {"−1.5 to 0 eV": 0.53, "−0.3 to 0 eV": 0.41, "0 to 0.3 eV": 0.27, "0 to 1.5 eV": 0.39}, "shares_at_the_fermi_level_percent": {"Sn 5p": 37, "Ca 3d": 37, "Sn 5s": 2, "Ag 4d": 2, "the rest": 22}, "states_at_the_fermi_level_per_eV_per_atom_of_its_element": {"Ca 3d": 0.28, "Ag 4d": 0.031, "Sn 5s": 0.032, "Sn 5p": 0.57}}, "structure": {"cell": {"a": 5.411, "c": 3.63}, "sites": [["Ca", "2e", 0, 0.5, 0.5], ["Ag", "1a", 0, 0, 0], ["Sn", "1c", 0.5, 0.5, 0]], "relaxed_in": "r²SCAN", "starting_structure": "a calculated one from the Alexandria database"}, "ground_state": {"method": "r²SCAN", "program": "our DFT code", "energy_above_hull_meV_per_atom": 58, "magnetic_order": "none"}, "notes_on_the_results": {"notes": ["Within 1.5 eV of the Fermi level the density of states, per eV and atom and averaged over about 0.1 eV, is highest (0.70) at −1.35 eV. It stays above half of that from −2.33 to +0.03 eV, which reaches beyond those 1.5 eV. Within 1.5 eV of the Fermi level it is lowest (0.23) at +0.30 eV.", "The remaining notes are on the crystal's structure and ground state.", "Another structure of this formula, one from the Materials Project in space group Fm-3m, lies 33 meV per atom below the crystal."]}, "run_times": {"this_property": ["Our DFT code, r²SCAN single point with density of states, 2 runs (4 atoms, 490 k-points, 2,592-point k-mesh for the density of states): 18 s each on 4 vCPUs (AMD EPYC).", "Of these, the runs added for the analysis of the shells (methods run: r²SCAN) used 72 vCPU-seconds.", "Of these, the runs added for the analysis of the Fermi level (methods run: r²SCAN) used 72 vCPU-seconds.", "A calculation may also rest on runs that weren't added for it."]}}